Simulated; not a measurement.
{"formula": "LaNi2As2", "space_group": "P4/nmm", "property": "phonon spectrum", "method": {"name": "harmonic phonons by finite displacements in r²SCAN", "program": "The DFT code for the forces and phonopy 4.13 for the interpolation, with our own scripts for the force constants and sums", "known_error": "In our tests on crystals that r²SCAN makes metals without moments, the entropy at 298 K was typically 2% from the measured one and at worst 13% too low (13 crystals), the highest optical frequency at Γ, without any longitudinal shift, typically 4% and at worst 14% (14), and the zone's boundary wasn't tested."}, "notes": ["The force constants are from frozen waves at 7 distinct wavevectors, on a superlattice that is at least 12 Å across. The softest waves were calculated again with more k-points.", "The electrons are smeared by 0.15 eV, which weakens any anomaly that comes from the Fermi surface.", "The sums over the modes are given whether or not the crystal survives to each temperature, and leave out anharmonicity, thermal expansion and the electrons' part.", "The k-points can move a metal's low modes far: in our tests a denser mesh raised one by half in one metal, and made a large imaginary one real in another.", "An instability that the Fermi surface causes between the calculated wavevectors could be missed, as could a weak one to a uniform strain.", "The Debye temperature is that of a Debye spectrum with the same mean frequency, and can lie far from the usual one, which rests on the sound waves.", "The dispersion's lines are in the reciprocal axes of the conventional cell, and run from Γ up to the wave that doubles the primitive cell. A point with * is interpolated, which is least sure for the lowest branches, and can make a real mode imaginary.", "The remaining notes are on the crystal's structure and ground state.", "A real form can lie above another if it is made at high pressure or temperature. DFT can also misrank two forms, as r²SCAN puts rutile above anatase, and hcp Co above bcc."], "caution": "The crystal's structure or ground state is in some doubt; see the notes after the results.", "structure": {"origin_choice": 2, "cell": {"a": 4.25, "c": 9.428}, "sites": [["La", "2c", 0.25, 0.25, 0.2468], ["Ni", "2a", 0.75, 0.25, 0], ["Ni", "2c", 0.25, 0.25, 0.6149], ["As", "2b", 0.75, 0.25, 0.5], ["As", "2c", 0.25, 0.25, 0.8721]], "relaxed_in": "r²SCAN", "starting_structure": "a calculated one from the Materials Project"}, "values": {"has_imaginary_modes": false, "highest_frequency_cm-1": 247, "optical_frequencies_at_gamma_cm-1": [39, 39, 94, 94, 95, 95, 116, 124, 124, 132, 134, 134, 154, 156, 169, 180, 183, 183, 200, 200, 215, 222, 222, 227, 236, 247, 247], "frequencies_at_zone_boundary_cm-1": {"Z": [27, 27, 53, 53, 61, 61, 79, 83, 112, 112, 120, 120, 134, 134, 135, 139, 154, 168, 184, 184, 194, 199, 199, 208, 221, 221, 226, 238, 247, 247], "X": [64, 64, 91, 91, 96, 96, 102, 102, 108, 108, 114, 114, 136, 136, 143, 143, 174, 174, 190, 190, 190, 190, 204, 204, 217, 217, 230, 230, 236, 236], "R": [65, 65, 90, 90, 94, 94, 102, 102, 109, 109, 114, 114, 132, 132, 152, 152, 173, 173, 190, 190, 190, 190, 202, 202, 217, 217, 230, 230, 236, 236], "M": [71, 71, 104, 104, 112, 112, 113, 113, 114, 114, 128, 128, 146, 146, 146, 146, 158, 158, 185, 185, 186, 186, 206, 206, 206, 206, 233, 233, 242, 242], "A": [73, 73, 105, 105, 111, 111, 111, 111, 127, 127, 128, 128, 136, 136, 146, 146, 158, 158, 184, 184, 196, 196, 197, 197, 206, 206, 233, 233, 242, 242]}, "dispersion_cm-1": {"(ζ, 0, 0)": {"ζ = 0": [0, 0, 0, 39, 39, 94, 94, 95, 95, 116, 124, 124, 132, 134, 134, 154, 156, 169, 180, 183, 183, 200, 200, 215, 222, 222, 227, 236, 247, 247], "ζ = 1/4*": [42, 45, 54, 80, 84, 92, 95, 98, 100, 114, 120, 123, 126, 129, 147, 151, 159, 172, 180, 184, 185, 197, 198, 211, 220, 228, 230, 231, 239, 243], "ζ = 1/2": [64, 64, 91, 91, 96, 96, 102, 102, 108, 108, 114, 114, 136, 136, 143, 143, 174, 174, 190, 190, 190, 190, 204, 204, 217, 217, 230, 230, 236, 236]}, "(ζ, ζ, 0)": {"ζ = 0": [0, 0, 0, 39, 39, 94, 94, 95, 95, 116, 124, 124, 132, 134, 134, 154, 156, 169, 180, 183, 183, 200, 200, 215, 222, 222, 227, 236, 247, 247], "ζ = 1/4*": [51, 71, 75, 82, 85, 104, 106, 107, 112, 117, 122, 123, 132, 134, 138, 147, 162, 172, 178, 181, 185, 192, 198, 208, 217, 228, 228, 231, 239, 244], "ζ = 1/2": [71, 71, 104, 104, 112, 112, 113, 113, 114, 114, 128, 128, 146, 146, 146, 146, 158, 158, 185, 185, 186, 186, 206, 206, 206, 206, 233, 233, 242, 242]}, "(0, 0, ζ)": {"ζ = 0": [0, 0, 0, 39, 39, 94, 94, 95, 95, 116, 124, 124, 132, 134, 134, 154, 156, 169, 180, 183, 183, 200, 200, 215, 222, 222, 227, 236, 247, 247], "ζ = 1/4*": [22, 22, 40, 40, 43, 78, 78, 106, 106, 107, 122, 122, 134, 134, 134, 146, 154, 168, 184, 184, 187, 199, 199, 213, 221, 221, 226, 237, 247, 247], "ζ = 1/2": [27, 27, 53, 53, 61, 61, 79, 83, 112, 112, 120, 120, 134, 134, 135, 139, 154, 168, 184, 184, 194, 199, 199, 208, 221, 221, 226, 238, 247, 247]}}, "density_of_states": {"bin_width_cm-1": 20, "percent_of_modes": [0, 1, 3, 6, 7, 18, 12, 8, 5, 16, 7, 12, 4]}, "mean_frequency_cm-1": 152, "mean_frequency_by_element_cm-1": {"La": 111, "Ni": 152, "As": 172}, "debye_temperature_of_the_mean_frequency_K": 292, "widest_gap_cm-1": 0, "zero_point_energy_meV_per_atom": 28.3, "vibrational_free_energy_meV_per_atom": {"50 K": 28, "100 K": 24, "200 K": 3, "298 K": -28, "600 K": -168, "1000 K": -414}, "vibrational_entropy_J_per_K_mol_atoms": {"50 K": 3.7, "100 K": 12.2, "200 K": 26.1, "298 K": 35.4, "600 K": 52.3, "1000 K": 65.0}, "isochoric_heat_capacity_J_per_K_mol_atoms": {"50 K": 7.8, "100 K": 16.9, "200 K": 22.4, "298 K": 23.7, "600 K": 24.6, "1000 K": 24.8}, "isochoric_specific_heat_at_298_K_J_per_g_K": 0.292, "mean_on_site_force_constant_N_per_m": {"La": 108, "Ni": 92, "As": 143}, "rms_displacement_along_one_axis_at_298_K_Å": {"La": 0.075, "Ni": 0.105, "As": 0.079}, "rms_displacement_along_one_axis_at_0_K_Å": {"La": 0.034, "Ni": 0.048, "As": 0.039}, "rms_displacement_by_axis_at_298_K_Å": {"La": {"c": 0.078, "perpendicular to c": 0.074}, "Ni": {"c": 0.082, "perpendicular to c": 0.115}, "As": {"c": 0.076, "perpendicular to c": 0.08}}}, "measured": ["Measured on LaNi2As2 (ThCr2Si2-type tetragonal, I4/mmm): Debye temperature 256 K (ceramic, calorimetric, specific heat)."], "ground_state": {"method": "r²SCAN", "program": "dft", "energy_above_hull_meV_per_atom": 10, "magnetic_order": "none"}, "notes_on_the_results": {"notes": ["The zone's boundary is listed only where a wave doubles the cell. The softest mode there has 62% of its kinetic energy on Ni and 30% on As, and moves the atoms mostly perpendicular to c. Ni moves furthest.", "The spectrum has no gap wider than 6 cm⁻¹.", "The remaining notes are on the crystal's structure and ground state.", "The crystal lies 10 meV per atom above another structure of this formula, one from our own calculations in space group Pnma."]}, "run_times": {"this_property": ["r²SCAN single point (10 atoms, 512 k-points): 20 s on 4 vCPUs (AMD EPYC).", "r²SCAN single point, 45 runs: from 16 s (10 atoms, 1,152 k-points) to 3.4 min (40 atoms, 128 k-points) on 16 vCPUs (AMD EPYC), summing to 68 min.", "phonopy, phonon spectrum and thermal properties from given force constants (10 atoms): 2 s on 4 vCPUs (AMD EPYC).", "phonopy, phonon density of states from given force constants (10 atoms): 2 s on 4 vCPUs (AMD EPYC).", "phonopy, phonon dispersion from given force constants (10 atoms): 2 s on 4 vCPUs (AMD EPYC).", "Together these used 18 vCPU-hours."]}}